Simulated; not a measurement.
{"formula": "PtAuZn6", "space_group": "C2/m", "property": "plasma frequency and Fermi velocity", "method": {"name": "r²SCAN", "program": "The DFT code and BoltzTraP2 26.3.1", "known_error": "In our tests on 28 metals, its plasma frequencies missed the measured ones by 13% in the median and were mostly too high, most of all in the magnets Fe and FeSn, at 1.7 and 2.6 times the measured."}, "notes": ["BoltzTraP2 interpolated the bands from 524 irreducible k-points. The sums over the Fermi surface are at 300 K, without spin–orbit coupling. The plasma frequency is Drude's, unscreened. All electrons are taken to have one mean free path λ, which isn't calculated. Correlations that make electrons heavier are left out."], "structure": {"cell": {"a": 11.78, "b": 4.574, "c": 4.804, "beta": 114.19}, "sites": [["Pt", "2a", 0, 0, 0], ["Au", "2d", 0, 0.5, 0.5], ["Zn", "4i", 0.1269, 0, 0.5919], ["Zn", "4i", 0.245, 0, 0.1845], ["Zn", "4i", 0.3743, 0, 0.8465]], "relaxed_in": "r²SCAN", "starting_structure": "a calculated one from the Alexandria database"}, "values": {"plasma_frequency_eV": 7.18, "rms_fermi_velocity_1e5_m_per_s": 11.0, "resistivity_times_mean_free_path_1e-16_ohm_m2": 10.8, "lowest_plasma_frequency_eV": 6.7, "highest_plasma_frequency_eV": 7.85, "resistivity_times_mean_free_path_along_best_axis_1e-16_ohm_m2": 9.29, "resistivity_times_mean_free_path_along_worst_axis_1e-16_ohm_m2": 12.2}, "ground_state": {"method": "r²SCAN", "program": "dft", "energy_above_hull_meV_per_atom": 83, "magnetic_order": "none"}, "notes_on_the_results": {"notes": ["The plasma frequency is 7.85 eV along b, 6.94 at 3° from the normal to the bc plane and 6.70 at 3° from c, with a root mean square of 7.18. On their own k-mesh, these sums have 0.24 states per eV and atom at the Fermi level.", "The resistivity times λ is 9.29 × 10⁻¹⁶ Ω m² along b, 11.3 at 2° from the normal to the bc plane and 12.2 at 2° from c, with a harmonic mean of 10.8."]}, "run_times": {"this_property": ["r²SCAN single point with band energies, 3 runs (8 atoms, 384 k-points): from 10 s (bands at 172 k-points) to 14 s (bands at 524 k-points) on 16 vCPUs (AMD EPYC), summing to 36 s.", "BoltzTraP2, band interpolation and Boltzmann transport, 2 runs (8 atoms, 4 bands): 9 s (172 irreducible k-points) and 9 s (524 irreducible k-points) on 4 vCPUs (AMD EPYC).", "Together these used 11 vCPU-minutes."]}}